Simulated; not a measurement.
{"formula": "Sc3Fe2Si3", "space_group": "Cmcm", "property": "vacancy", "of": {"defect": "Fe vacancy", "charge": 0}, "method": {"name": "r²SCAN supercell, relaxed in a fixed cell", "program": "dft", "known_error": "In 25 pure metals the vacancy's energy was 0.3 eV from the measured one on average and up to 1.1 eV off; no alloy or metallic compound was checked, and of magnetic compounds only two oxides, whose O vacancies were 0.3 and 0.9 eV too high."}, "notes": ["It is in an antiferromagnetic supercell of 80 atoms that repeats every 9.9 Å.", "In the compound the chemical potential of Fe is at most its element's, and wherever it is lower, the vacancy costs less by as much.", "The remaining notes are on the crystal's structure and ground state.", "r²SCAN puts the magnetic metals Cr, Fe and Co too low in energy beside many of their compounds, so one that has been made can seem unstable, most of all where that element is among its competing phases.", "r²SCAN can give a metal moments that are too large, or that the real one lacks, and can choose the wrong order."], "values": {"formation_energy_with_its_atom_put_in_its_element_eV": 1.39, "the_same_with_no_atom_moved_eV": 1.52, "element_as": "ferromagnetic bcc Fe (space group Im-3m)", "change_of_net_moment_muB": 2.1}, "structure": {"cell": {"a": 3.964, "b": 9.935, "c": 13.013}, "sites": [["Sc", "4c", 0, 0.1347, 0.25], ["Sc", "8f", 0, 0.417, 0.1129], ["Fe", "8f", 0, 0.2849, 0.583], ["Si", "4c", 0, 0.8297, 0.25], ["Si", "8f", 0, 0.1137, 0.0403]], "relaxed_in": "r²SCAN", "starting_structure": "a calculated one from the Materials Project"}, "ground_state": {"method": "r²SCAN", "program": "dft", "energy_above_hull_meV_per_atom": 4, "magnetic_order": "antiferromagnetic"}, "notes_on_the_results": {"notes": ["Relaxing moves the nearest atoms: 4 Si by between 0.08 Å inwards and 0.09 Å outwards.", "A learned potential (PET-OMat) gave DFT its first guess, and found no other low minimum by pushing the atoms around this vacancy."]}, "run_times": {"this_property": ["The learned potential PET-OMat, relaxations of a supercell with a vacancy (79 atoms, 1 defect position): 36 s on 16 vCPUs (AMD EPYC).", "r²SCAN relaxation in a fixed cell, 2 runs (18 k-points, spin-polarised): 2.3 min (80 atoms, 4 steps) and 2.4 min (79 atoms, 5 steps) on 16 vCPUs (AMD EPYC).", "r²SCAN single point, 3 runs (spin-polarised): from 74 s (16 atoms, 720 k-points) to 8.6 min (79 atoms, 144 k-points) on 16 vCPUs (AMD EPYC), summing to 12 min.", "r²SCAN single point (16 atoms, 90 k-points, spin-polarised): 50 s on 4 vCPUs (AMD EPYC).", "Together these used 4.6 vCPU-hours.", "Its runs, timed or not, include those on the perfect crystal, but not any shared ones behind its element's energy."]}}